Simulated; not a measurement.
{"material": "amorphous Ge₂₅In₁₄Se₃₂Te₂₉", "family": "infrared chalcogenide glasses", "design": {"base": "Se", "second": "Ge", "second_percent": 25, "third": "Te", "third_percent": 29, "fourth": "In", "fourth_percent": 14}, "nominal_atomic_percent": {"Ge": 25.0, "In": 14.0, "Se": 32.0, "Te": 29.0}, "method": "One cell of this glass, which learned potentials quenched from the melt and DFT then relaxed. One cell's values scatter about the glass's. The melts were cooled under a load, which was chosen to bring six trial glasses near their measured densities. So fast a quench leaves more disorder than a real glass has, and the composition may really crystallise or unmix. VASP then calculated the cells in r²SCAN+rVV10 at one k-point, without spin. A cell counts as relaxed if no force is over 0.15 eV/Å. A learned potential proposes how the ions follow a strain or a field, and directions in which it slides are pinned. That can leave one cell's modulus a fifth too high. The moduli are Voigt's averages, an upper bound. Neighbours are counted within 0.4 Å of the sum of their covalent radii but not across four-membered rings, and their means are over the atoms. The mean bond length averages each kind of bond's median. The formation energy is from the elements' crystals and molecules, whose runs had their own cutoff and k-meshes, with no correction. The electrons' responses are plain r²SCAN's. The spectrum is of independent electrons on a finer mesh, with the empty bands raised by HSE06's shift. Tauc's line is fitted where α is 100,000 to 400,000 per cm. The index is at 1550 nm, from that spectrum alone. The index leaves out the defects' absorption, below the Tauc gap or under 0.25 eV in r²SCAN. A nearly gapless cell's index can be a fifth from the others'.", "check_against_measurements": {"summary": "Against measurements on chalcogenide films and glasses, this method's mean error, and its root-mean-square error in a change, were: density 3% low and 4% (32 cases, and 1 with no value); Young's modulus 14% low and 20% (32 cases); index 7% high and 11% (18 cases); dielectric constant κ 4% high and 24% (8 cases, and 2 with no value); Tauc gap 22% low and 29% (27 cases). Over amorphous materials of all sorts, they were 1% high and 2% for 50 bond lengths, and 1% high and 13% for 53 coordination numbers. Between like materials the Tauc gap did no better than predicting no change. There were too few cases to judge dielectric constant κ. No formation energy or thermal conductivity was compared.", "properties": {"density": {"bar": "met", "least_change_taken_as_resolved": "10%"}, "Young's modulus": {"bar": "missed, with an error in a change of 20%, against a bar of 13% and 44% for predicting no change", "least_change_taken_as_resolved": "22%"}, "refractive index": {"bar": "missed, with an error in a change of 11%, against a bar of 3.5% and 22% for predicting no change", "least_change_taken_as_resolved": "13%"}, "mean bond length": {"bar": "missed, with an error in a change of 2.7% among films, against a bar of 2% and 22% for predicting no change", "least_change_taken_as_resolved": "4%"}, "mean coordination number": {"bar": "missed, with an error in a change of 13% (15% among films), against a bar of 10% and 69% for predicting no change", "least_change_taken_as_resolved": "17%"}}, "failed": {"Tauc gap, between like materials": "an error in a change of 29%, against a bar of 9% and 24% for predicting no change"}}, "atoms_in_the_cell": {"Ge": 25, "In": 14, "Se": 32, "Te": 29}, "density_g_per_cm3": 5.332, "youngs_modulus_gpa": 28.463, "mean_coordination": 3.06, "mean_bond_length_angstrom": 2.64, "formation_energy_ev_per_atom": -0.21, "bulk_modulus_gpa": 20.417, "shear_modulus_gpa": 11.227, "failures": [], "structure_from_the_learned_potential": {"cubic_cell_side_angstrom": 14.395, "positions_angstrom": {"Ge": [[8.789, 0.416, 4.731], [3.41, 9.985, 5.937], [12.779, 1.727, 3.624], [1.874, 6.898, 14.281], [1.505, 6.981, 6.266], [12.006, 9.394, 5.793], [3.293, 2.532, 8.51], [5.535, 1.27, 1.684], [1.178, 8.276, 12.202], [1.949, 1.249, 11.768], [12.78, 5.644, 11.789], [8.799, 2.702, 3.486], [9.955, 12.405, 6.856], [4.417, 12.955, 3.816], [5.303, 6.531, 1.477], [11.055, 12.139, 13.668], [10.293, 1.037, 12.808], [0.374, 2.853, 6.804], [10.252, 3.505, 1.456], [7.875, 10.49, 12.717], [6.058, 11.992, 0.539], [3.414, 9.596, 8.538], [5.936, 5.782, 5.016], [12.686, 4.331, 1.011], [13.245, 13.193, 13.152]], "In": [[1.852, 13.077, 7.594], [4.905, 4.087, 13.803], [14.131, 2.156, 10.503], [5.827, 5.47, 9.355], [8.605, 8.695, 7.543], [0.167, 12.183, 10.976], [12.258, 12.698, 3.235], [7.266, 1.98, 7.783], [13.182, 5.304, 4.512], [13.766, 10.094, 0.542], [5.948, 12.385, 6.899], [9.283, 6.839, 11.072], [4.843, 7.886, 12.334], [2.341, 13.92, 0.464]], "Se": [[11.028, 6.691, 12.974], [0.708, 8.197, 1.599], [6.487, 0.383, 5.776], [13.928, 14.365, 4.625], [1.845, 1.979, 13.994], [3.7, 4.804, 1.65], [6.26, 7.591, 3.336], [10.472, 7.774, 9.013], [6.929, 13.731, 1.991], [1.366, 3.868, 8.924], [6.467, 3.051, 2.941], [9.361, 13.697, 14.151], [7.161, 8.62, 11.33], [5.564, 1.581, 13.742], [4.154, 8.335, 0.383], [13.727, 9.877, 12.322], [2.657, 8.119, 4.565], [1.321, 4.77, 5.235], [4.191, 12.678, 8.732], [14.34, 12.753, 0.905], [3.041, 9.558, 11.405], [14.277, 3.133, 2.363], [6.904, 5.771, 14.292], [5.089, 3.724, 7.514], [7.648, 10.205, 0.709], [14.204, 4.849, 13.581], [12.096, 3.834, 10.401], [11.735, 3.236, 5.141], [2.628, 7.117, 8.298], [11.192, 0.605, 2.289], [11.3, 10.791, 1.231], [5.622, 10.526, 5.084]], "Te": [[6.077, 7.514, 7.337], [3.212, 0.974, 2.828], [4.313, 1.8, 10.73], [7.352, 0.545, 10.176], [10.258, 10.586, 11.761], [2.609, 13.09, 12.041], [8.967, 4.209, 7.724], [10.333, 0.571, 6.877], [6.036, 12.283, 12.352], [8.009, 4.383, 10.739], [0.828, 10.547, 8.622], [9.286, 12.162, 4.328], [3.715, 11.521, 1.56], [0.087, 6.882, 10.276], [13.207, 7.22, 6.744], [12.084, 11.218, 7.664], [2.609, 1.246, 6.391], [13.772, 14.197, 8.944], [8.667, 4.993, 5.019], [9.466, 6.032, 1.85], [12.848, 1.366, 13.287], [3.808, 5.433, 11.493], [8.988, 3.096, 13.637], [12.196, 6.719, 2.244], [10.128, 0.574, 10.264], [8.121, 11.43, 8.451], [13.582, 10.264, 4.02], [9.656, 8.8, 4.912], [2.05, 12.048, 4.891]]}}, "structure_relaxed_by_dft": {"cubic_cell_side_angstrom": 14.431, "positions_angstrom": {"Ge": [[8.82, 0.471, 4.826], [3.474, 10.059, 5.995], [12.827, 1.8, 3.616], [1.849, 6.594, 14.275], [1.583, 7.043, 6.263], [12.087, 9.392, 5.654], [3.214, 2.585, 8.505], [5.648, 1.291, 1.638], [1.235, 8.178, 12.34], [1.924, 1.289, 11.782], [12.696, 5.65, 11.742], [8.888, 2.737, 3.564], [10.086, 12.465, 6.859], [4.535, 13.032, 3.837], [5.177, 6.563, 1.526], [11.096, 12.062, 13.774], [10.311, 0.96, 12.916], [0.304, 2.991, 6.821], [10.266, 3.553, 1.507], [7.867, 10.5, 12.695], [6.038, 12.01, 0.533], [3.537, 9.654, 8.647], [6.021, 5.778, 4.992], [12.677, 4.299, 0.976], [13.285, 13.106, 13.226]], "In": [[1.805, 13.096, 7.689], [4.847, 4.08, 13.761], [14.082, 2.131, 10.536], [5.685, 5.544, 9.304], [8.62, 8.766, 7.505], [0.226, 12.036, 11.116], [12.404, 12.812, 3.144], [7.134, 2.098, 7.86], [13.399, 5.359, 4.338], [13.875, 10.006, 0.9], [6.006, 12.491, 6.935], [9.178, 6.857, 10.982], [4.939, 7.742, 12.564], [2.369, 14.022, 0.523]], "Se": [[10.928, 6.675, 12.912], [0.626, 7.759, 1.655], [6.5, 0.464, 5.775], [13.962, 0.051, 4.656], [1.885, 2.036, 14.016], [3.778, 4.663, 1.718], [6.243, 7.617, 3.34], [10.476, 7.776, 8.961], [6.962, 13.733, 2.019], [1.295, 3.909, 8.988], [6.644, 3.15, 2.773], [9.425, 13.643, 14.286], [7.097, 8.705, 11.257], [5.696, 1.597, 13.739], [3.826, 8.252, 0.482], [13.866, 9.777, 12.672], [2.684, 8.24, 4.562], [1.461, 4.822, 5.24], [4.204, 12.729, 8.746], [14.409, 12.767, 0.974], [3.098, 9.473, 11.577], [14.348, 3.196, 2.329], [6.692, 6.02, 14.183], [4.983, 3.779, 7.426], [7.527, 10.129, 0.627], [14.095, 4.734, 13.516], [12.063, 3.837, 10.335], [11.819, 3.401, 5.043], [2.703, 7.18, 8.297], [11.231, 0.683, 2.286], [11.334, 10.78, 1.35], [5.686, 10.656, 5.078]], "Te": [[6.096, 7.551, 7.245], [3.345, 1.042, 2.85], [4.287, 1.746, 10.653], [7.345, 0.558, 10.205], [10.3, 10.543, 11.83], [2.624, 13.184, 12.131], [9.04, 4.111, 7.581], [10.373, 0.614, 6.954], [6.07, 12.367, 12.397], [7.697, 4.522, 10.907], [0.908, 10.48, 8.719], [9.356, 12.227, 4.326], [3.716, 11.583, 1.619], [0.007, 6.952, 10.348], [13.275, 7.199, 6.633], [12.248, 11.22, 7.529], [2.456, 1.245, 6.441], [13.785, 14.096, 9.095], [8.807, 5.127, 4.98], [9.455, 6.039, 1.84], [12.887, 1.259, 13.345], [3.656, 5.423, 11.5], [9.148, 3.128, 13.669], [12.251, 6.783, 2.092], [10.134, 0.521, 10.378], [8.205, 11.497, 8.459], [13.821, 10.402, 4.039], [9.648, 8.964, 4.807], [2.123, 12.17, 4.936]]}}, "run_times": ["melt and quench on a learned NEP in LAMMPS, and an anneal on PET-MAD-S 1.6, 6 runs (100 atoms): 721 to 1,173 s each on 4 vCPUs (AMD EPYC, Intel Xeon).", "r²SCAN+rVV10 relaxation in VASP, 6 runs (100 atoms): 494 to 1,760 s each on 16 vCPUs (AMD EPYC, Intel Xeon).", "r²SCAN response to a field in VASP, 4 runs (100 atoms): 1,304 to 3,728 s each on 16 vCPUs (AMD EPYC, Intel Xeon).", "r²SCAN+rVV10 force constants in VASP, 3 runs (100 atoms): 373 to 969 s each on 16 vCPUs (AMD EPYC, Intel Xeon).", "r²SCAN+rVV10 elastic constants in VASP, 6 runs (100 atoms): 627 to 1,784 s each on 16 vCPUs (AMD EPYC, Intel Xeon).", "HSE06 levels in VASP, 4 runs (100 atoms): 212 to 301 s each on 16 vCPUs (AMD EPYC).", "r²SCAN optical spectrum in VASP, 4 runs (100 atoms): 442 to 633 s each on 16 vCPUs (AMD EPYC, Intel Xeon).", "r²SCAN+rVV10 force constants in VASP, with no result: 342 s on 16 vCPUs (AMD EPYC)."]}